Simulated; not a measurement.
{"fragment": "H", "formula": "H", "covered_by": "Si*, 3 in the cell, or 2.6 a nm²", "face": "NiSi₂(111)", "about": "Part of a network of reactions for the thermal atomic layer deposition of NiSi2 on itself. The slab was cut from the crystal at rev-vdW-DF2's lattice (a = 5.437 Å), and is 10.9 Å thick, with its lowest 50% of atoms held and Si outermost. In rev-vdW-DF2 it had the lowest surface energy of 18 endings of 9 low-index faces that aren't polar, each in its smallest cell, at chemical potentials midway between those of the film's equilibria with its two neighbouring solids. In rev-vdW-DF2's tests of this slab with Cl, CO and an adatom, a finer k-mesh than the energies' moved an energy of adsorption by up to 0.02 eV (2.5%), a wider cell (where the site was the same) by 0.009 eV (1.1%), and more held layers by 0.01 eV (1.2%), where the percentages are of those energies' mean size.", "method": "Plane-wave PAW DFT in our DFT code. rev-vdW-DF2 made the structures and vibrations, from starts that learned potentials proposed, and r²SCAN+rVV10, optB88-vdW and RPBE are single points on those structures. optB88-vdW is close kin to rev-vdW-DF2, so their agreement shows little. RPBE has no dispersion, so it binds large fragments too weakly, to the slab and to each other. A star marks what is adsorbed. Energies are electronic, with no zero-point energy unless they say so. PET-MAD ran with D3 dispersion. The slab is Ni36Si72, with its lowest 54 atoms held, in a cell of 1.15 nm² by 27.5 Å, with a dipole correction. Its k-mesh is 2×2 shifted for structures and 3×3 shifted for energies, which are extrapolated from a Gaussian smearing of 0.2 eV. Each energy had a search for lower electronic states. rev-vdW-DF2's also tested for a magnet, and the other methods have spin only where it found one. In a bond or a structure the slab's atoms are marked (s) and the layer's (l), and z is from the slab's highest atom under the layer alone. Atoms count as bonded within 1.22 times the sum of their covalent radii plus 0.1 Å, and hollows of different stacking aren't told apart. Wavenumbers are with the slab held still, so by the reduced mass the stretch of a bond to one of its atoms is too low, by up to about half where that atom is much the lighter. The layer is held still too, so the stretch of a heavy atom's bond to one of its light atoms can be several times too low. The layer serves as the surface. Its atoms stay near their places in the lowest arrangement found in which all touch the slab, and none of the slab's moves by over about 1.8 Å. Each energy is taken against that layer alone. Whatever the equation names is added to the whole layer. Whether such a layer would form, or last at a process's temperature, isn't tested here.", "the_layer_alone_in_rev-vdW-DF2": {"copies_by_their_bonds": {"Si to 1 Ni and 3 Si": 3}}, "known_errors": ["Against 9 binding energies of H, O and small molecules on Ru, Rh and Ir, derived from measurements, the mean absolute error was 0.33 eV (29% of the mean size) in rev-vdW-DF2, 0.49 (43%) in r²SCAN+rVV10, 0.33 (29%) in optB88-vdW and 0.29 (25%) in RPBE. In rev-vdW-DF2, all of them were too strong. RPBE's error is mostly that of NH₃ and two alkanes, which it binds too weakly or not at all. In rev-vdW-DF2, 7 differences between them of over 0.2 eV (0.61 on average) were 25% off, and 100% had the right sign. So rev-vdW-DF2 missed our pass mark (0.2 eV and 25%, with differences under 50% off and 85% right in sign). Trends between faces are barely tested. No measured case had a halogen, a precursor or a large ligand, or was on Mo or a compound.", "That check is of clean faces. Among spectators only two values were checked, water's binding among O on Ru and CO's barrier to burning among O on Rh (with 0.44 of a layer, against the measured 0.5), and the mean absolute error was 0.18 eV (20% of the mean size) in rev-vdW-DF2, 0.33 (37%) in r²SCAN+rVV10, 0.18 (21%) in optB88-vdW and 0.27 (30%) in RPBE. These are too few for a pass.", "A lower arrangement may exist. A fragment that is no step's reactant has seldom had such a start.", "Of 161 random states and tops on covered faces, a search twice as long from another seed found one lower by over 0.1 eV for 29 (18%), by 1.12 eV at most, and only a higher one for 25. It found one for 1 of the 2 that had none.", "In 14 random cases with no spin in the narrower cells, VASP's r²SCAN+rVV10 gave the saddles' heights over their two ends within 0.008 eV of this program's on average (1.0% of their mean size), and 0.04 eV at worst."], "search": "The learned potential PET-MAD relaxed 32 starts. Another learned potential relaxed the lowest again, with more starts. DFT relaxed 3 of the proposed structures.", "reaction": "0.5 H2(g) → H*", "its_energy_eV": {"covered": {"rev-vdW-DF2": -0.38, "r²SCAN+rVV10": -0.51, "optB88-vdW": -0.38, "RPBE": -0.29, "range": "0.22 eV, 56% of their mean size (0.13 eV without RPBE)", "signs": "agree"}, "clean": {"rev-vdW-DF2": -0.28, "r²SCAN+rVV10": -0.42, "optB88-vdW": -0.3, "RPBE": -0.22}}, "rise_from_the_clean_face_eV": {"rev-vdW-DF2": -0.1, "r²SCAN+rVV10": -0.1, "optB88-vdW": -0.08, "RPBE": -0.07, "range": "0.03 eV, of values near zero (0.02 eV without RPBE)", "signs": "agree"}, "in_rev-vdW-DF2": {"bonded": "H to 1 Si", "bonded_on_the_clean_face": "H to 1 Si", "bonds_to_the_slab_Å": {"H1–Si(s)": [1.5]}, "bader_charge_e": -0.6, "work_function_eV": {"the_layer_alone": 5.08, "with_it": 5.07}, "wavenumbers_cm-1": "491 497 2050", "structure_Å": "H1 0.00 0.00 1.12; Si(s) 0.01 -0.01 -0.38"}, "run_times": ["a search for a fragment's layers with the learned potential PET-MAD (129 atoms): 3,088 s on 16 vCPUs (AMD EPYC).", "anneals by molecular dynamics, and relaxations with a learned potential, and not DFT (111 atoms): 135 s on one shared H100.", "relaxations with a learned potential, and not DFT, 2 runs (111 to 112 atoms): 1 to 3 s each on one shared H100.", "rev-vdW-DF2 relaxation of a slab in our DFT code, 6 runs (111 to 112 atoms): 56 to 125 s each on 16 vCPUs (AMD EPYC).", "rev-vdW-DF2 single point on a slab in our DFT code, with a search for lower electronic states, 3 runs (111 to 112 atoms): 23 to 850 s each on 16 vCPUs (AMD EPYC, Intel Xeon).", "a search for a fragment's poses with the learned potential PET-MAD (112 atoms): 85 s on 16 vCPUs (AMD EPYC).", "r²SCAN+rVV10 single point on a slab in our DFT code, with a search for lower electronic states, 2 runs (111 to 112 atoms): 144 to 289 s each on 16 vCPUs (AMD EPYC).", "optB88-vdW single point on a slab in our DFT code, with a search for lower electronic states, 2 runs (111 to 112 atoms): 70 s each on 16 vCPUs (AMD EPYC).", "RPBE single point on a slab in our DFT code, with a search for lower electronic states, 2 runs (111 to 112 atoms): 69 to 87 s each on 16 vCPUs (AMD EPYC, Intel Xeon).", "rev-vdW-DF2 force constants of an adsorbate by finite differences in our DFT code (112 atoms): 118 s on 16 vCPUs (Intel Xeon)."]}